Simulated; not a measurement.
{"formula": "Ca5(PO4)3F", "space_group": "P6_3/m", "property": "relaxed structure and ground state", "method": {"name": "B3LYP", "program": "dft", "in_general": "The crystal is relaxed with density functional theory in a plane-wave PAW code, using B3LYP, a hybrid functional that was fitted to molecules, with a fifth of exact exchange, with spin. DFT starts from a learned potential's guess (PET-MAD or PET-OMat) where that lies near the starting structure, and from the starting structure too where the guess goes far. A few collinear magnetic orders are tried wherever a moment survives, and the relaxation keeps the starting symmetry unless such an order lowers it. All this is at 0 K, for perfectly ordered crystals, without zero-point energy, spin–orbit coupling, a Hubbard U or long-range dispersion forces. Here r²SCAN relaxes each crystal first and searches its magnetic orders. B3LYP then relaxes it again on a coarser k-mesh, and its energy is corrected to the usual mesh by the change that r²SCAN shows between the two. In HSE06, where we tested it, that leaves an error of about 2 meV per atom in an insulator, and up to 20 in a metal. Where both functionals give a crystal no moments and a gap of over 0.15 eV, and r²SCAN shows that the coarser mesh displaces its structure, that is corrected in the same way."}, "structure": {"cell": {"a": 9.506, "c": 6.886}, "sites": [["Ca", "4f", "1/3", "2/3", 0.0021], ["Ca", "6h", -0.0004, 0.2451, 0.25], ["P", "6h", 0.3983, 0.3698, 0.25], ["O", "6h", 0.1561, 0.6697, 0.25], ["O", "6h", 0.5357, 0.1221, 0.25], ["O", "12i", 0.0822, 0.3406, 0.5703], ["F", "2a", 0, 0, 0.25]], "relaxed_in": "B3LYP", "starting_structure": "a measured one from the Crystallography Open Database", "before_relaxation": {"space_group": "P6_3/m", "cell": {"a": 9.372, "c": 6.883}, "sites": [["Ca", "4f", "1/3", "2/3", 0.0011], ["Ca", "6h", 0.0071, 0.249, 0.25], ["P", "6h", 0.3984, 0.369, 0.25], ["O", "6h", 0.1575, 0.6731, 0.25], ["O", "6h", 0.5335, 0.1211, 0.25], ["O", "12i", 0.084, 0.3411, 0.5708], ["F", "2a", 0, 0, 0.25]]}}, "values": {"volume_Å3_per_atom": 12.83, "density_g_per_cm3": 3.11, "formation_energy_eV_per_atom": -3.232, "band_gap_eV": 7.64, "least_direct_gap_eV": 7.68, "magnetic_order": "none"}, "measured": ["Measured at an unlisted temperature: a = 9.372 Å and c = 6.883 Å (source paper unknown; COD 2104755). The relaxed volume is 2.9% larger. In the measured cell, the relaxed fractional coordinates put every atom within 0.07 Å of its measured place."], "notes_on_the_results": {"notes": ["Relaxed Ca₅(PO₄)₃F: space group P6_3/m, 42 atoms in the primitive cell, 12.83 Å³ per atom, 3.11 g/cm³", "Neighbours: Ca1 has 9 O (3 at 2.41, 3 at 2.47 and 3 at 2.86 Å). Ca2 has 1 F at 2.33 Å and 6 O (5 at 2.37 to 2.48 and 1 at 2.82 Å) [distorted CaFO₆ pentagonal bipyramid]. P has 4 O (3 at 1.54 and 1 at 1.55 Å). O1 and O3 have 1 P at 1.54 Å and 3 Ca (2 at 2.37 to 2.48 and 1 at 2.82 to 2.86 Å). O2 has 1 P at 1.55 Å and 3 Ca (1 at 2.40 and 2 at 2.47 Å). F has 3 Ca at 2.33 Å. The shortest Ca–P distance is 3.06 Å and Ca–Ca 3.41 Å.", "Formation energy: −3.232 eV per atom, from fcc Ca (space group Fm-3m), black P (space group Cmce; measured enthalpies start from red P or else from white P, which lies higher), O₂ molecules and F₂ molecules.", "Magnetism: no moments.", "r²SCAN had relaxed the crystal to 12.42 Å³ per atom.", "Band gap (B3LYP): 7.64 eV, indirect, from a point near k = (0.2, 0.13, 0) to Γ. At their nearest, the two edges' k-points lie 0.22 Å⁻¹ apart. The least direct gap is 7.68 eV, at Γ. On this structure r²SCAN's gap is 6.23 eV, and its least direct gap is 6.27 eV. Here k is in the reciprocal axes of the conventional cell."]}, "run_times": {"this_calculation": ["The learned potential PET-MAD, first guess at the structure, which DFT may not use (42 atoms): 18 s on 4 vCPUs (Intel Xeon).", "r²SCAN single point, 3 runs (42 atoms): from 10 s to 11 s (both of those: 96 k-points) on 16 vCPUs (AMD EPYC), summing to 32 s.", "r²SCAN single point (42 atoms, 12 k-points): 9 s on 4 vCPUs (AMD EPYC).", "r²SCAN relaxation (42 atoms, 36 k-points, 5 steps): 12 s on 16 vCPUs (AMD EPYC).", "B3LYP relaxation (42 atoms, 12 k-points, 6 steps): 1.9 min on 16 vCPUs (Intel Xeon).", "r²SCAN single point with band energies, 2 runs (42 atoms, 36 k-points): 10 s (bands at 17 k-points) and 20 s (bands at 49 k-points) on 16 vCPUs (AMD EPYC).", "B3LYP single point with band energies (42 atoms, 12 k-points, bands at 1 k-point): 25 s on 16 vCPUs (AMD EPYC).", "Together these used 58 vCPU-minutes."]}}